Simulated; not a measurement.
{"formula": "NaTcBr5", "space_group": "C2/c", "property": "band gap", "method": {"name": "HSE06, without phonons or spin–orbit coupling", "program": "dft", "known_error": "In our one test on a magnet of a 4d or 5d metal HSE06's gap was about 2 eV wider than the measured one, and in 44 magnetic insulators of 3d metals it missed by 0.7 eV on average."}, "notes": ["Whether the gap is direct is judged in the zone of the magnetic cell, which is twice as large as the crystal's primitive cell and folds its bands.", "The remaining notes are on the crystal's structure and ground state.", "r²SCAN+rVV10 can choose the wrong magnetic order, or give one to a crystal that really has none."], "caution": "The crystal's structure or ground state is in some doubt; see the notes after the results.", "values": {"band_gap_eV": 1.74, "gap_type": "indirect", "least_direct_gap_eV": 1.84}, "structure": {"cell": {"a": 7.815, "b": 11.647, "c": 9.187, "beta": 107.39}, "sites": [["Na", "4e", 0, 0.4086, 0.25], ["Tc", "4a", 0, 0, 0], ["Br", "4e", 0, 0.0989, 0.25], ["Br", "8f", 0.1368, 0.1801, 0.626], ["Br", "8f", 0.1945, 0.4164, 0.9658]], "relaxed_in": "r²SCAN+rVV10", "starting_structure": "a calculated one from the Alexandria database"}, "ground_state": {"method": "r²SCAN+rVV10", "program": "dft", "energy_above_hull_meV_per_atom": 40, "band_gap_eV": 1.04, "magnetic_order": "antiferromagnetic"}, "notes_on_the_results": {"notes": ["The remaining notes are on the crystal's structure and ground state.", "The crystal's relaxation moved far from the starting structure.", "The crystal's strongest bonds, judged by their lengths, formed layers before its relaxation, and now form a three-dimensional network."]}, "run_times": {"this_property": ["HSE06 single point with band energies (28 atoms, 12 k-points, bands at 9 k-points, spin-polarised): 3.4 min on 32 vCPUs (Intel Xeon)."]}}